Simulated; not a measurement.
{"material": "amorphous SiO₂/largely crystalline HfO₂ with an oxide layer of 50% Al and 50% Na", "family": "dipole layers between amorphous silica and largely crystalline hafnia", "design": {"dopant": "Na", "codopant": "Al", "share": 50}, "added_cations_1e14_per_cm2": {"Al": 3.63, "Na": 3.63}, "method": "Learned potentials made this structure. NEP89 quenched the two films, and PET-MAD relaxed them, and then, with every mass set to 25 u, melted the middle of the stack at 5000 K, held it at 3200 K for 4.5 ps, cooled it to 1400 K in 9 ps and then to 100 K, and relaxed it. r²SCAN at 500 eV (PAW, Γ point, dipole correction) then relaxed it for up to 12 steps, towards 0.12 eV/Å. Atoms tagged 0 stayed where the potentials put them, and those tagged 2 moved as one body. The undoped stacks' and crystalline oxides' values were calculated beforehand in the DFT code, with the same PAW files. A threshold shift is the vacuum step of a blank, which is the same stack with a layer of HfO₂, less this stack's.", "check_against_measurements": "This method missed its check: for six elements, differences between mean shifts were 0.32 V off, where 0.25 was allowed and predicting no change gives 0.44. That supports a large change's direction, and not its size. The other quantities are unchecked. Measured with Al alone, in other stacks: +40 mV for each 10¹⁴/cm² (Suarez-Segovia et al., IEEE Electron Device Letters), and +0.12 V for 0.56 nm of its oxide (Zheng et al., IEEE Transactions on Electron Devices, 2022). No measured shift was compared for Na.", "limits": "There is no silicon channel, gate metal or fixed charge, and the layer was put at the interface by hand. The potentials have no explicit long-range electrostatics. PET-MAD's energies favour large dipoles more than r²SCAN's do, so it probably exaggerates differences between layers. The slab's free faces can set its gap. The melt's height is fixed by an assumed volume for each oxide, which the added thickness mostly repeats.", "note": "This is one small glass. Its step scatters from glass to glass by 0.6 to 1.2 V, depending on the layer, so only the mean of many is a prediction. A state's shares are as the DFT code divides it among the atoms, and another division would give other shares.", "zero_of_the_shifts": "The blank only adds HfO₂ to HfO₂, which should shift nothing, yet its vacuum step lies 0.26 ± 0.05 V from that of the stack with no layer, for an unknown cause. So the zero of these shifts is unsure by about that much, and those from the blank were mostly more negative than the measured ones.", "threshold_shift_of_all_cells_V": {"mean": -0.811, "standard_error": 0.077, "cells": 125, "mean_from_the_stack_with_no_layer": -0.545}, "r2SCAN": {"vacuum_step_hafnia_less_silica_eV": 0.791, "slab_gap_eV": 3.409, "highest_filled_state_shares": {"Si": 0.0, "O": 0.95, "Hf": 0.05, "Al": 0.0, "Na": 0.0}, "lowest_empty_state_shares": {"Si": 0.22, "O": 0.69, "Hf": 0.02, "Al": 0.01, "Na": 0.06}, "threshold_shift_V": -2.187, "largest_force_left_eV_per_angstrom": 0.12, "dopants": {"Al": {"effective_coordination_number": 3.93, "oxygen_bond_angstrom": 1.759, "share_of_its_oxygens_on_Si": 0.25, "share_of_its_oxygens_on_Hf": 0.5}, "Na": {"effective_coordination_number": 4.17, "oxygen_bond_angstrom": 2.446, "share_of_its_oxygens_on_Si": 0.44, "share_of_its_oxygens_on_Hf": 0.44}}, "Si_O_Si_bridges": 45, "oxygens_on_one_Si": 6, "O_O_bonds": 0}, "structure_from_the_learned_potentials": {"cell_angstrom": [10.5, 10.5, 28.0], "elements": "Si O O Si O O O O O O O O O O Si O O O O Si O Si O Si O O O Si O O Si O Si Si O O O O O Si O O Si Si Si Si Si O O O O O O Si Si O O O Si Si Si Si O O O O O O Si Si O O O O Hf O O Hf Hf O O Hf O O O O O Hf Hf O O Hf Hf O O Hf O O O O O Hf O O O Hf Hf Hf O O Hf O O O Hf O O O O O O O O Hf O Hf Hf Hf Hf O O O O O O O O Hf Hf Hf Hf O O O Al Na O O Al Al Al O Na Na O O O O O Na", "tags": "1001111100110100100000001010110110011001000101000001100100111100111110012212212222211111122211212111212122211212122211221122112121112212122211111111111111111111", "positions_angstrom": [[5.468, 4.817, 9.66], [6.033, 1.217, 6.21], [3.886, 8.082, 8.526], [3.409, 4.396, 11.594], [4.308, 1.823, 14.222], [1.457, 8.456, 13.31], [0.162, 0.661, 8.883], [7.633, 4.175, 11.802], [4.447, 2.524, 7.936], [1.002, 2.716, 5.173], [2.739, 3.054, 12.268], [6.392, 3.484, 9.635], [8.086, 0.843, 7.896], [1.583, 7.543, 9.697], [3.244, 1.565, 8.466], [6.092, 9.52, 7.742], [2.142, 5.425, 11.407], [9.304, 9.105, 7.945], [6.905, 5.936, 5.938], [1.547, 9.244, 5.777], [5.449, 5.414, 8.189], [9.769, 4.477, 8.406], [0.288, 3.91, 7.305], [2.596, 6.413, 5.9], [6.139, 10.019, 12.835], [10.462, 9.365, 5.498], [8.837, 10.125, 10.294], [6.982, 0.121, 6.912], [4.731, 4.596, 12.549], [3.982, 4.319, 10.081], [2.14, 1.703, 5.788], [7.847, 1.787, 11.103], [6.322, 5.069, 12.333], [4.805, 9.402, 8.713], [7.857, 9.764, 5.844], [8.966, 3.463, 9.399], [3.691, 9.109, 12.174], [8.753, 5.523, 7.715], [1.642, 5.239, 5.302], [3.419, 1.687, 12.893], [5.622, 3.816, 6.037], [9.032, 7.354, 5.881], [8.516, 5.862, 6.151], [9.047, 0.787, 11.456], [4.952, 2.414, 6.386], [1.053, 0.884, 10.227], [9.152, 8.893, 6.309], [4.192, 6.049, 5.88], [2.104, 0.169, 5.236], [2.278, 7.878, 5.195], [9.487, 4.816, 5.29], [2.401, 1.723, 9.864], [1.464, 10.007, 10.992], [5.515, 5.344, 6.553], [2.284, 7.912, 8.277], [5.378, 9.576, 10.235], [2.138, 6.531, 7.455], [2.01, 1.713, 7.424], [9.202, 10.485, 8.741], [2.156, 9.591, 12.429], [0.987, 6.263, 10.522], [7.744, 3.254, 10.461], [3.814, 0.082, 8.304], [1.738, 9.137, 7.38], [0.244, 5.241, 9.504], [10.48, 1.629, 11.239], [6.054, 5.841, 10.838], [4.356, 1.071, 11.706], [4.966, 10.045, 11.744], [0.465, 4.179, 5.715], [3.65, 2.209, 5.438], [6.83, 5.513, 13.788], [7.204, 10.159, 22.761], [1.957, 3.148, 22.778], [8.036, 6.698, 18.363], [1.957, 10.153, 22.766], [4.4, 6.645, 22.827], [1.974, 8.494, 18.644], [5.829, 3.148, 21.286], [9.644, 3.152, 22.824], [7.204, 3.156, 22.754], [0.584, 10.154, 21.294], [9.646, 6.655, 22.818], [0.886, 4.595, 16.988], [9.334, 7.997, 13.924], [0.045, 10.491, 15.277], [5.204, 4.092, 16.144], [5.541, 4.9, 18.064], [7.27, 4.051, 15.412], [1.956, 6.655, 22.776], [4.4, 3.143, 22.822], [0.586, 3.154, 21.303], [1.924, 4.871, 18.661], [7.077, 5.903, 16.786], [9.969, 4.903, 21.009], [3.91, 2.542, 16.141], [1.993, 8.401, 20.814], [8.666, 8.459, 17.722], [0.549, 10.182, 19.114], [3.112, 10.338, 18.903], [7.241, 8.402, 20.809], [9.593, 3.329, 17.639], [9.967, 8.404, 21.003], [1.12, 6.671, 19.132], [1.996, 4.906, 20.821], [8.499, 8.403, 22.391], [3.248, 1.396, 22.399], [6.823, 1.575, 18.53], [3.582, 8.217, 17.525], [7.242, 4.911, 20.805], [1.891, 1.41, 18.649], [4.4, 10.146, 22.825], [9.16, 5.106, 18.44], [9.646, 10.153, 22.817], [8.496, 1.403, 22.388], [7.24, 1.404, 20.803], [0.68, 3.152, 19.201], [6.183, 6.515, 19.126], [9.968, 1.406, 21.004], [4.713, 1.396, 21.003], [5.768, 3.202, 19.172], [9.394, 3.813, 15.579], [4.718, 4.899, 21.012], [3.248, 8.395, 22.4], [6.963, 2.347, 14.566], [4.53, 9.958, 17.466], [8.496, 4.903, 22.391], [9.839, 10.02, 17.384], [5.83, 10.149, 21.292], [3.05, 2.92, 17.95], [5.938, 10.29, 18.908], [7.916, 10.024, 15.331], [1.992, 1.408, 20.815], [4.716, 8.397, 21.009], [7.522, 3.266, 17.307], [7.206, 6.654, 22.77], [0.473, 1.607, 17.157], [0.587, 6.654, 21.3], [5.835, 6.649, 21.297], [3.252, 4.896, 22.405], [6.279, 0.423, 14.692], [0.875, 8.755, 17.043], [1.71, 2.851, 15.023], [3.708, 5.481, 18.206], [9.314, 9.705, 14.313], [7.183, 7.623, 15.161], [9.061, 0.067, 12.833], [8.727, 1.206, 18.148], [0.239, 7.105, 13.373], [0.625, 4.321, 15.297], [1.274, 1.206, 15.606], [5.129, 9.55, 15.578], [0.459, 3.784, 12.334], [8.502, 8.198, 11.632], [10.442, 6.772, 11.634], [0.682, 5.57, 14.1], [5.463, 1.374, 16.82], [2.819, 0.703, 16.419], [2.236, 0.561, 13.236], [2.588, 8.448, 15.44]]}, "structure_after_r2SCAN": {"cell_angstrom": [10.5, 10.5, 28.0], "elements": "Si O O Si O O O O O O O O O O Si O O O O Si O Si O Si O O O Si O O Si O Si Si O O O O O Si O O Si Si Si Si Si O O O O O O Si Si O O O Si Si Si Si O O O O O O Si Si O O O O Hf O O Hf Hf O O Hf O O O O O Hf Hf O O Hf Hf O O Hf O O O O O Hf O O O Hf Hf Hf O O Hf O O O Hf O O O O O O O O Hf O Hf Hf Hf Hf O O O O O O O O Hf Hf Hf Hf O O O Al Na O O Al Al Al O Na Na O O O O O Na", "tags": "1001111100110100100000001010110110011001000101000001100100111100111110012212212222211111122211212111212122211212122211221122112121112212122211111111111111111111", "positions_angstrom": [[5.385, 4.854, 9.659], [6.033, 1.217, 6.21], [3.886, 8.082, 8.526], [3.308, 4.482, 11.543], [4.16, 1.932, 14.12], [1.334, 8.541, 13.173], [0.122, 0.732, 8.821], [7.532, 4.254, 11.782], [4.447, 2.524, 7.936], [1.002, 2.716, 5.173], [2.668, 3.11, 12.158], [6.293, 3.516, 9.656], [8.086, 0.843, 7.896], [1.555, 7.562, 9.672], [3.244, 1.565, 8.466], [6.092, 9.52, 7.742], [2.048, 5.517, 11.42], [9.304, 9.105, 7.945], [6.905, 5.936, 5.938], [1.547, 9.244, 5.777], [5.449, 5.414, 8.189], [9.769, 4.477, 8.406], [0.288, 3.91, 7.305], [2.596, 6.413, 5.9], [6.006, 10.119, 12.892], [10.462, 9.365, 5.498], [8.814, 10.159, 10.267], [6.982, 0.121, 6.912], [4.642, 4.672, 12.473], [3.869, 4.418, 10.021], [2.14, 1.703, 5.788], [7.774, 1.842, 11.018], [6.222, 5.174, 12.271], [4.805, 9.402, 8.713], [7.857, 9.764, 5.844], [8.898, 3.511, 9.38], [3.621, 9.163, 12.067], [8.753, 5.523, 7.715], [1.642, 5.239, 5.302], [3.352, 1.739, 12.758], [5.622, 3.816, 6.037], [9.032, 7.354, 5.881], [8.516, 5.862, 6.151], [8.97, 0.858, 11.398], [4.952, 2.414, 6.386], [1.003, 0.928, 10.175], [9.152, 8.893, 6.309], [4.192, 6.049, 5.88], [2.104, 0.169, 5.236], [2.278, 7.878, 5.195], [9.487, 4.816, 5.29], [2.365, 1.754, 9.833], [1.393, 10.007, 10.846], [5.515, 5.344, 6.553], [2.284, 7.912, 8.277], [5.394, 9.59, 10.232], [2.138, 6.531, 7.455], [2.01, 1.713, 7.424], [9.198, 10.493, 8.727], [2.082, 9.639, 12.295], [0.897, 6.319, 10.508], [7.671, 3.328, 10.447], [3.814, 0.082, 8.304], [1.738, 9.137, 7.38], [0.234, 5.253, 9.481], [10.427, 1.654, 11.196], [5.971, 5.924, 10.779], [4.334, 1.137, 11.597], [4.915, 10.105, 11.719], [0.465, 4.179, 5.715], [3.65, 2.209, 5.438], [6.672, 5.742, 13.687], [6.743, 10.532, 22.641], [1.496, 3.521, 22.658], [7.602, 7.003, 18.296], [1.496, 10.526, 22.646], [3.939, 7.018, 22.707], [1.512, 8.871, 18.536], [5.368, 3.521, 21.167], [9.183, 3.525, 22.704], [6.743, 3.529, 22.634], [0.123, 10.527, 21.174], [9.185, 7.028, 22.698], [0.511, 4.87, 16.883], [9.177, 8.178, 13.818], [-0.092, 10.706, 15.071], [4.853, 4.348, 15.994], [5.116, 5.231, 17.919], [6.95, 4.324, 15.348], [1.495, 7.028, 22.657], [3.939, 3.516, 22.702], [0.125, 3.528, 21.183], [1.49, 5.254, 18.556], [6.665, 6.208, 16.692], [9.508, 5.276, 20.889], [3.592, 2.786, 16.006], [1.532, 8.774, 20.694], [8.2, 8.779, 17.703], [0.115, 10.543, 18.996], [2.692, 10.688, 18.77], [6.78, 8.776, 20.689], [9.214, 3.644, 17.548], [9.506, 8.777, 20.883], [0.698, 7.027, 18.999], [1.535, 5.279, 20.701], [8.038, 8.776, 22.271], [2.787, 1.769, 22.28], [6.42, 1.911, 18.47], [3.105, 8.567, 17.383], [6.781, 5.284, 20.685], [1.456, 1.738, 18.589], [3.938, 10.519, 22.705], [8.772, 5.433, 18.292], [9.184, 10.526, 22.697], [8.034, 1.776, 22.268], [6.778, 1.777, 20.683], [0.27, 3.501, 19.079], [5.716, 6.848, 18.989], [9.507, 1.78, 20.884], [4.252, 1.77, 20.883], [5.327, 3.545, 19.034], [9.054, 4.074, 15.482], [4.257, 5.272, 20.892], [2.787, 8.768, 22.28], [6.732, 2.6, 14.499], [4.14, 10.252, 17.363], [8.035, 5.276, 22.272], [9.338, 10.332, 17.232], [5.369, 10.522, 21.172], [2.677, 3.129, 17.756], [5.485, 10.658, 18.849], [7.835, 10.311, 15.367], [1.531, 1.781, 20.695], [4.255, 8.77, 20.889], [7.149, 3.586, 17.234], [6.745, 7.028, 22.65], [0.098, 1.887, 17.019], [0.126, 7.027, 21.18], [5.374, 7.022, 21.177], [2.79, 5.27, 22.285], [6.109, 0.674, 14.724], [0.357, 9.045, 16.966], [1.378, 3.091, 14.873], [3.266, 5.763, 18.014], [9.149, 9.865, 14.249], [6.626, 7.969, 15.166], [8.833, 0.194, 12.782], [8.318, 1.524, 18.051], [0.052, 7.253, 13.26], [0.286, 4.546, 15.216], [0.973, 1.473, 15.535], [5.052, 9.74, 15.613], [0.489, 3.731, 12.524], [8.262, 8.298, 11.645], [10.297, 6.89, 11.524], [0.448, 5.726, 13.983], [5.159, 1.636, 16.684], [2.546, 0.907, 16.176], [2.161, 0.632, 13.02], [2.009, 8.912, 15.39]]}, "run_times": ["melt and quench of 2 cells with the learned potential PET-MAD, 64 runs (160 atoms): 2,497 to 6,176 s each on 4 vCPUs (AMD EPYC, Intel Xeon).", "r²SCAN relaxation, 125 runs (160 atoms): 102 to 936 s each on 16 vCPUs (AMD EPYC, Intel Xeon).", "HSE06 single point, 4 runs (160 atoms): 386 to 855 s each on 16 vCPUs (AMD EPYC, Intel Xeon)."]}